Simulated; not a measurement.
{"formula": "Ba2HgO2At2", "space_group": "C2/m", "property": "relaxed structure and formation energy", "method": {"name": "r²SCAN+rVV10", "program": "our DFT code", "known_error": "On compounds with a large volume per atom in our tests, it missed measured formation enthalpies by 0.06 eV per atom and volumes by 1.7% on average."}, "notes": ["A learned potential took the relaxation's first steps, and DFT finished it. No distortion of lower symmetry was looked for, except any that an order of spins or orbitals brings, so the crystal may be unstable against one.", "The values with spin–orbit coupling rest on a further run, with no atom moved. All the others leave it out. In our tests on six compounds, our DFT code and VASP differed by 0.01 eV per atom on average in the coupling's effect on the formation energy.", "The hull is built from a list of measured and predicted phases of these elements, in the same method. Most of those were relaxed by a learned potential and then loosely by DFT, which in a few left the potential's cell as it was.", "Our list of phases has no other structure of this formula, so none was compared.", "Nearly all the compounds of At from which the hull is built are copies of like elements' compounds, so a missing competing phase is likelier than usual.", "Spin–orbit coupling, left out unless a result names it, is strong in At. In our r²SCAN tests it raised four astatides' formation energies by 0.2 eV per At atom, lowered KAtF₄'s by as much, and narrowed the astatides' gaps by up to 0.9 eV.", "Astatine has no stable isotope, so this crystal is radioactive.", "The gap in r²SCAN+rVV10 is typically 20 to 30% too narrow, by our tests.", "With spin–orbit coupling a gap in r²SCAN+rVV10 is usually too narrow, so it needn't be nearer the real one than the gap without."], "structure": {"cell": {"a": 12.586, "b": 4.457, "c": 8.971, "beta": 123.84}, "sites": [["Ba", "4i", 0.2028, 0, 0.7849], ["Hg", "2a", 0, 0, 0], ["O", "4i", 0.1803, 0, 0.0597], ["At", "4i", 0.4242, 0, 0.6423]], "relaxed_in": "r²SCAN+rVV10", "before_relaxation": {"source": "a guess, made by putting other elements into another crystal's structure, with its cell estimated from like compounds, by learned potentials and a fit to DFT's volumes", "space_group": "C2/m", "cell": {"a": 12.741, "b": 4.495, "c": 9.177, "beta": 122.74}, "sites": [["Ba", "4i", 0.2051, 0, 0.7917], ["Hg", "2a", 0, 0, 0], ["O", "4i", 0.1781, 0, 0.0568], ["At", "4i", 0.4218, 0, 0.6372]]}}, "values": {"formation_energy_eV_per_atom": -1.939, "energy_above_hull_meV_per_atom": 0, "band_gap_eV": 2.95, "gap_is_direct": false, "least_direct_gap_eV": 3.23, "density_g_per_cm3": 7.37, "volume_Å3_per_atom": 29.86, "magnetic_order": "none", "formation_energy_with_spin_orbit_eV_per_atom": -1.884, "band_gap_with_spin_orbit_eV": 2.31, "least_direct_gap_with_spin_orbit_eV": 2.49, "dimensions_of_bonding": 3, "is_polar": false, "nearest_neighbours_Å": {"Hg–O": 2.02, "Ba–O": 2.61, "Hg–At": 3.57}, "neighbours": {"Ba": "3 O (2 at 2.61 and 1 at 2.63 Å), 5 At (1 at 3.66, 2 at 3.73 and 2 at 3.92 Å) and 2 Hg at 3.83 Å [1 more At at 4.65 Å]", "Hg": "2 O at 2.02 Å (180° apart) and 4 At at 3.57 Å", "O": "1 Hg at 2.02 Å and 3 Ba (2 at 2.61 and 1 at 2.63 Å)", "At": "2 Hg at 3.57 Å and 5 Ba (1 at 3.66, 2 at 3.73 and 2 at 3.92 Å)"}, "lowest_mixture_of_other_formulas": [{"formula": "Ba2OAt2", "space_group": "Ibam", "share_of_atoms": 0.493, "formation_energy_eV_per_atom": -2.341, "structure_is_by_analogy": true}, {"formula": "BaHgO2", "space_group": "R-3m", "share_of_atoms": 0.256, "formation_energy_eV_per_atom": -1.795, "structure_is_from": "the Materials Project"}, {"formula": "HgAt", "space_group": "I4/mmm", "share_of_atoms": 0.158, "formation_energy_eV_per_atom": -0.181, "structure_is_by_analogy": true}, {"formula": "Ba5At2O12", "space_group": "Pnma", "share_of_atoms": 0.094, "formation_energy_eV_per_atom": -1.989, "structure_is_by_analogy": true}], "energy_above_that_mixture_meV_per_atom": -111}, "notes_on_the_results": {"notes": ["Through its 3 O, Ba shares edges with 2 Ba, and corners with 2 Ba (Ba–O–Ba 118°). That count leaves out Hg and At.", "The formation energy is relative to bcc Ba, solid Hg, O₂ molecules and solid At₂ (a calculated form, as the solid has never been made).", "The relaxed crystal is itself among the listed phases, one built by analogy with a form of Ba₂HgO₂I₂.", "No moments survive from a start with parallel spins.", "The band gap is indirect, from a point near k = (0.99, 0.13, −0.49) to Γ. The least direct gap lies at Γ. Here k is in the reciprocal axes of the conventional cell."]}, "run_times": {"relaxation_and_ground_state": ["The learned potential PET-MAD, first guess at the structure, which DFT may not use (7 atoms): 11 s on 4 vCPUs (AMD EPYC).", "Our DFT code, r²SCAN+rVV10 single point, 3 runs (7 atoms): from 18 s (36 k-points) to 40 s (45 k-points, spin-polarised) on 4 vCPUs (Intel Xeon), summing to 91 s.", "Our DFT code, r²SCAN+rVV10 relaxation (7 atoms, 45 k-points, 15 steps): 4.5 min on 4 vCPUs (Intel Xeon).", "Our DFT code, r²SCAN+rVV10 single point with band energies, 3 runs (7 atoms, 48 k-points): from 25 s (bands at 15 k-points) to 37 s (bands at 90 k-points) on 4 vCPUs (Intel Xeon), summing to 90 s.", "Our DFT code, r²SCAN+rVV10+SOC single point with band energies, 2 runs (7 atoms, 36 k-points): 39 s (bands at 11 k-points) and 2.9 min (with a search for the band edges over many further k-points) on 16 vCPUs (Intel Xeon).", "Together these used 88 vCPU-minutes."]}}